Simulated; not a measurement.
{"formula": "CrTiF6", "space_group": "I4/mmm", "property": "magnetic ground state among collinear orders", "method": {"name": "r²SCAN+U (U = 1 eV on Cr and 1.4 eV on Ti)", "program": "dft", "known_error": "On oxides and halides with a U in our tests, it told rightly whether a magnet has a net moment or is an antiferromagnet in 158 of 184, missed measured ordered moments by 0.3 μB on average, and gave an order to 10 of 11 that really have none. Its competing phases and elements may have used any of our builds. Put on one zero, their energies agreed within 0.13 meV per atom in nine of ten, but about one magnetic run in fifty ended in another state."}, "notes": ["The moments are spins alone, and a site's is that within a sphere whose radius is about 0.4 of its atom's shortest bond.", "In our tests on five chlorides and bromides, the gap in r²SCAN with a U was up to 1.5 eV too narrow. We have tested no fluoride, whose gap may be several eV too narrow.", "With a U, an order of the d orbitals can distort a crystal far more than it really does."], "caution": "Some of these results are doubtful; see the notes after them.", "structure": {"cell": {"a": 5.491, "c": 8.235}, "sites": [["Cr", "2a", 0, 0, 0], ["Ti", "2b", 0, 0, 0.5], ["F", "4e", 0, 0, 0.2755], ["F", "8h", 0.2563, 0.2563, 0]], "relaxed_in": "r²SCAN+U (U = 1 eV on Cr and 1.4 eV on Ti)", "starting_structure": "a guess, made by putting other elements into another crystal's structure, and relaxing or resizing it with learned potentials"}, "values": {"magnetic_order": "antiferromagnetic", "kind_of_order_is_decided_in_this_method": true, "net_moment_μB_per_formula_unit": 0.0, "site_moments_μB": {"Cr": [3.11, -3.11], "Ti": [0.04, -0.04]}, "list_of_orders": [{"order": "the ground state's order (spins opposed in all of the Cr–Cr pairs at 5.49 Å and half at 5.66 Å)", "energy_meV_per_magnetic_atom": -1.3}, {"order": "spins opposed in none of the Cr–Cr pairs at 5.49 Å and all at 5.66 Å", "energy_meV_per_magnetic_atom": -0.3}, {"order": "spins opposed in half of the Cr–Cr pairs at 5.49 Å and half at 5.66 Å", "energy_meV_per_magnetic_atom": -0.3}, {"order": "parallel spins", "energy_meV_per_magnetic_atom": 0}]}, "ground_state": {"method": "r²SCAN+U", "program": "dft", "energy_above_hull_meV_per_atom": 78}, "notes_on_the_results": {"notes": ["By their coarse meshes of k-points, the list's energies can be several meV off.", "The crystal's relaxation began in space group Fm-3m with 8 atoms in the primitive cell, and didn't keep that symmetry.", "The crystal lies 78 meV per atom above another structure of this formula, one from our own calculations in space group P-1.", "Spins are opposed in all of the Cr–Cr pairs at 5.49 Å and in half at 5.66 Å. The spins form alternating (1 −1 0) layers, 3.9 Å apart. In the usual cubic axes of the undistorted crystal, they are (100) layers.", "This is the lowest state found from four collinear starts. The list's distances and energies, per Cr, are from rougher runs with fewer k-points, on the structure relaxed from parallel spins. With the full k-points, and relaxed only where that promised a gain, this state lies 1.2 meV per Cr below parallel spins. Relaxing this order promised next to no gain, so its structure is the one to which the parallel start relaxed.", "The electrons with a U may settle in several states, and this is the lowest that a search found in this cell. The orbitals with a U have less symmetry than the starting structure, and the atoms were free to follow. A run that starts from free atoms' orbitals, with high parallel spins, ends instead in a metal. That lies 20 meV per atom above the lowest state that a search of the orbitals finds, with both on a starting guess that a learned potential had relaxed and DFT hadn't."]}}